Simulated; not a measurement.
{"formula": "Rb3CeBi2S6", "space_group": "C2/m", "property": "effective masses", "method": {"name": "r²SCAN+rVV10 without spin–orbit coupling or phonons, as the bare bands' conductivity masses, averaged over each edge's carriers at 300 K", "program": "The DFT code and BoltzTraP2 26.3.1", "known_error": "We have no test on magnets or on bands as narrow as its holes', whose masses depend strongly on the functional, and whose real carriers often hop as small polarons."}, "notes": ["A carrier's mass is the harmonic mean over directions.", "The distance to the next band is the least at one k-point, among the states within 0.1 eV of the edge.", "A density-of-states mass is that of one band with both spins which would hold as many carriers.", "The moments are held in their order, which a real crystal may have lost at 300 K. Another order, even of nearly the same energy, can halve or double a heavy mass.", "Values are capped at 50 mₑ. A heavier mass is only rough, and the interpolation's noise can make it far too light.", "Coordinates of k are in the reciprocal axes of the conventional cell.", "The remaining notes are on the crystal's structure and ground state.", "r²SCAN leaves the 4f electron of trivalent Ce at the Fermi level, which can make an insulator a metal. A partly filled 4f shell has several states in r²SCAN, and a calculation can end in one that is up to 0.1 eV per atom above the lowest.", "The ground state's two gaps alone don't show whether spin–orbit coupling has inverted the bands.", "With spin–orbit coupling a gap in r²SCAN+rVV10 is usually too narrow, unless the bands are inverted, so it needn't be nearer the real one than the gap without.", "r²SCAN+rVV10 can choose the wrong magnetic order, or give one to a crystal that really has none."], "caution": "Some of these results are doubtful; see the notes after them.", "values": {"electron_mass_mₑ": 1.0, "electron_masses_by_direction_mₑ": {"at 2° from a": 0.65, "along b": 0.72, "at 2° from the normal to the ab plane": 10}, "electron_density_of_states_mass_mₑ": 1.2, "effective_density_of_conduction_states_at_300_K_per_cm3": 3.3e+19, "conduction_bottom_at": "zone-boundary point k = (0, 0, 0.5)", "distance_to_the_next_conduction_band_of_its_spin_eV": 0.17, "distance_to_the_conduction_bottom_of_the_other_spin_eV": 0.01, "hole_mass_mₑ": "over 50", "hole_masses_by_direction_mₑ": {"at 6° from the normal to the ab plane": "over 50", "across that direction": "over 50"}, "hole_density_of_states_mass_mₑ": 21, "effective_density_of_valence_states_at_300_K_per_cm3": 2.4e+21, "valence_top_at": "zone-boundary point k = (0, 1, 0)", "distance_to_the_next_valence_band_of_its_spin_eV": 1.64, "distance_to_the_valence_top_of_the_other_spin_eV": 1.66}, "structure": {"cell": {"a": 7.23, "b": 12.523, "c": 7.999, "beta": 107.53}, "sites": [["Rb", "2a", 0, 0, 0], ["Rb", "4g", 0, 0.3327, 0], ["Ce", "2d", 0, 0.5, 0.5], ["Bi", "4h", 0, 0.1666, 0.5], ["S", "4i", 0.2315, 0, 0.7016], ["S", "8j", 0.235, 0.3322, 0.7015]], "relaxed_in": "r²SCAN+rVV10", "starting_structure": "a calculated one from the Alexandria database"}, "ground_state": {"method": "r²SCAN+rVV10", "program": "dft", "energy_above_hull_meV_per_atom": 0, "magnetic_order": "ferromagnetic", "kind_of_order_is_decided_in_this_method": false}, "notes_on_the_results": {"notes": ["Spin–orbit coupling, which is left out, takes much of r²SCAN+rVV10's gap, so the real masses may be far from these, and even several times lighter.", "Holes, whose edge lies at the zone-boundary point k = (0, 1, 0): 3400 mₑ at 6° from the normal to the ab plane and 1200 across that direction, with a harmonic mean of 1600. Their density-of-states mass, that of one band with both spins which would hold as many carriers as all their valleys do, is 21.0 mₑ. At the edge's own wavevector, the next band of its spin lies 1.75 eV lower. Among the states within 0.1 eV of the edge, that vertical distance falls to about 1.64 eV. The other spin's edge lies about 1.66 eV lower.", "HSE06 puts the valence top at zone-boundary point k = (0, 0, 0.5), so the holes' masses may differ from these.", "The gap of these bands, 0.90 eV, is well under HSE06's, 2.92, so their edges may be other states than the real ones, or have other shapes.", "The conduction band may be cerium's 4f, which r²SCAN misplaces.", "The remaining notes are on the crystal's structure and ground state.", "The magnetic order is undecided, since the lowest states are too close to rank with confidence.", "Beside the open 4f shell of trivalent Ce, the gap in r²SCAN+rVV10 usually opens at the 4f levels, and one of this size was typically a third of HSE06's in our tests."]}, "run_times": {"this_property": ["r²SCAN+rVV10 single point with band energies, 5 runs (12 atoms, 160 k-points, spin-polarised): from 43 s (bands at 279 k-points) to 2.8 min (bands at 320 k-points) on 16 vCPUs, summing to 8.4 min.", "BoltzTraP2, band interpolation and Boltzmann transport (12 atoms, 7 bands, 492 irreducible k-points): 6 s on 4 vCPUs (AMD EPYC).", "Together these used 2.3 vCPU-hours."]}}